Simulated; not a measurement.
{"series": "Ta(CH3)2* → Ta(CH2)(CH3)* + H*, on the clean faces of conductors", "what_changes": "the face", "about": "These values are gathered from the members' own records, and the series may have further members that aren't given here. A pair of members is compared in the methods that have both. The methods disagree on it if two put it in opposite orders, each by more than any stated margin, and it's otherwise too close to tell if one is within that margin. Signs are counted likewise. A percentage is null where the mean size is within the margin. Agreement between methods doesn't show that they're right.", "quantities": [{"quantity": "the reaction's energy, in eV", "methods_and_checks": ["Plane-wave PAW DFT. rev-vdW-DF2 made the structures and vibrations, from starts that learned potentials proposed, and r²SCAN+rVV10, optB88-vdW and RPBE are single points on those structures. optB88-vdW is close kin to rev-vdW-DF2, so their agreement shows little, and RPBE has no dispersion, so it binds large fragments too weakly. A star marks what is adsorbed. Each fragment is alone in its cell on a clean face, where a film that grows is crowded and rough. Energies are electronic, with no zero-point energy unless they say so. Against 9 binding energies of H, O and small molecules on Ru, Rh and Ir, derived from measurements, the mean absolute error was 0.33 eV (29% of the mean size) in rev-vdW-DF2, 0.49 (43%) in r²SCAN+rVV10, 0.33 (29%) in optB88-vdW and 0.29 (25%) in RPBE. In rev-vdW-DF2, all of them were too strong. RPBE's error is mostly that of NH₃ and two alkanes, which it binds too weakly or not at all. In rev-vdW-DF2, 7 differences between them of over 0.2 eV (0.61 on average) were 25% off, and 100% had the right sign. So rev-vdW-DF2 missed our pass mark (0.2 eV and 25%, with differences under 50% off and 85% right in sign). Trends between faces are barely tested. No measured case had a halogen, a precursor or a large ligand, or was on Mo or a compound. In all 26 whole reactions that were checked against tabulated enthalpies (of metal halides, carbonyls and RuO₄), all four methods put the way from the gaseous precursor to the film too far uphill, by a mean 1.6 to 1.9 eV a molecule (47% to 57% of the mean size). Their spread doesn't show this error, and how it's shared among the steps is unknown."], "members": [{"member": "Al₃Ta(110)", "rev-vdW-DF2": 0.33, "r²SCAN+rVV10": 0.3, "optB88-vdW": 0.34, "RPBE": 0.49}, {"member": "TaSi₂(10-12)", "rev-vdW-DF2": -0.38, "r²SCAN+rVV10": -0.56, "optB88-vdW": -0.37, "RPBE": -0.27}, {"member": "ε-TaN(10-11)", "rev-vdW-DF2": -0.73, "r²SCAN+rVV10": -0.71, "optB88-vdW": -0.67, "RPBE": -0.3}], "agreement": {"margin": 0.05, "all methods but RPBE": {"on_each_member's_sign": {"agree": 3, "disagree": 0}, "on_each_pair's_order": {"agree": 3, "disagree": 0}}, "all methods": {"on_each_member's_sign": {"agree": 3, "disagree": 0}, "on_each_pair's_order": {"agree": 2, "disagree": 0, "too_close_to_tell": 1}}, "r²SCAN+rVV10 against rev-vdW-DF2": {"on_each_member's_sign": {"agree": 3, "disagree": 0}, "on_each_pair's_order": {"agree": 3, "disagree": 0}, "mean_difference": -0.0633, "mean_absolute_difference_as_percent_of_the_mean_size": 16.0, "mean_absolute_difference_in_changes_between_members_as_percent_of_their_mean_size": 18.9}, "optB88-vdW against rev-vdW-DF2": {"on_each_member's_sign": {"agree": 3, "disagree": 0}, "on_each_pair's_order": {"agree": 3, "disagree": 0}, "mean_difference": 0.0267, "mean_absolute_difference_as_percent_of_the_mean_size": 5.6, "mean_absolute_difference_in_changes_between_members_as_percent_of_their_mean_size": 4.7}, "RPBE against rev-vdW-DF2": {"on_each_member's_sign": {"agree": 3, "disagree": 0}, "on_each_pair's_order": {"agree": 2, "disagree": 0, "too_close_to_tell": 1}, "mean_difference": 0.233, "mean_absolute_difference_as_percent_of_the_mean_size": 48.6, "mean_absolute_difference_in_changes_between_members_as_percent_of_their_mean_size": 30.2}}}, {"quantity": "the barrier, as the rise from the reactants to the highest of them, the top and the products, in eV", "methods_and_checks": ["Plane-wave PAW DFT. rev-vdW-DF2 made the structures and vibrations, from starts that learned potentials proposed, and r²SCAN+rVV10, optB88-vdW and RPBE are single points on those structures. optB88-vdW is close kin to rev-vdW-DF2, so their agreement shows little, and RPBE has no dispersion, so it binds large fragments too weakly. A star marks what is adsorbed. Each fragment is alone in its cell on a clean face, where a film that grows is crowded and rough. Energies are electronic, with no zero-point energy unless they say so. Against 15 barriers of small molecules on Ru, Rh, Ir and NiAl, derived from measurements (three are those of functionals that match molecular beams, one of them RPBE), the mean absolute error was 0.41 eV (46% of the mean size) in rev-vdW-DF2, 0.50 (55%) in r²SCAN+rVV10, 0.35 (39%) in optB88-vdW and 0.16 (18%) in RPBE. On average rev-vdW-DF2 put the 7 from the gas 0.56 eV (77%) too low, the 5 splittings on the surface 0.29 eV (31%) too low and the 3 recombinations 0.28 eV (22%) too high. In rev-vdW-DF2, 29 differences between them of over 0.2 eV (0.87 on average) were 58% off, and 86% had the right sign. So rev-vdW-DF2 missed our pass mark (0.2 eV and 25%, with differences under 50% off and 85% right in sign). RPBE met it. Trends between faces are barely tested. No measured case had a halogen, a precursor or a large ligand, or was on Mo or a silicide. In all 26 whole reactions that were checked against tabulated enthalpies (of metal halides, carbonyls and RuO₄), all four methods put the way from the gaseous precursor to the film too far uphill, by a mean 1.6 to 1.9 eV a molecule (47% to 57% of the mean size). Their spread doesn't show this error, and how it's shared among the steps is unknown."], "members": [{"member": "Al₃Ta(110)", "rev-vdW-DF2": 0.59, "r²SCAN+rVV10": 0.59, "optB88-vdW": 0.65, "RPBE": 0.72}, {"member": "TaSi₂(10-12)", "rev-vdW-DF2": 0.78, "r²SCAN+rVV10": 0.87, "optB88-vdW": 0.81, "RPBE": 0.81}, {"member": "ε-TaN(10-11)", "rev-vdW-DF2": 0.42, "r²SCAN+rVV10": 0.47, "optB88-vdW": 0.47, "RPBE": 0.59}], "agreement": {"margin": 0.05, "all methods but RPBE": {"on_each_member's_sign": {"agree": 3, "disagree": 0}, "on_each_pair's_order": {"agree": 3, "disagree": 0}}, "all methods": {"on_each_member's_sign": {"agree": 3, "disagree": 0}, "on_each_pair's_order": {"agree": 3, "disagree": 0}}, "r²SCAN+rVV10 against rev-vdW-DF2": {"on_each_member's_sign": {"agree": 3, "disagree": 0}, "on_each_pair's_order": {"agree": 3, "disagree": 0}, "mean_difference": 0.0467, "mean_absolute_difference_as_percent_of_the_mean_size": 7.8, "mean_absolute_difference_in_changes_between_members_as_percent_of_their_mean_size": 25.0}, "optB88-vdW against rev-vdW-DF2": {"on_each_member's_sign": {"agree": 3, "disagree": 0}, "on_each_pair's_order": {"agree": 3, "disagree": 0}, "mean_difference": 0.0467, "mean_absolute_difference_as_percent_of_the_mean_size": 7.8, "mean_absolute_difference_in_changes_between_members_as_percent_of_their_mean_size": 8.3}, "RPBE against rev-vdW-DF2": {"on_each_member's_sign": {"agree": 3, "disagree": 0}, "on_each_pair's_order": {"agree": 3, "disagree": 0}, "mean_difference": 0.11, "mean_absolute_difference_as_percent_of_the_mean_size": 18.4, "mean_absolute_difference_in_changes_between_members_as_percent_of_their_mean_size": 38.9}}}]}